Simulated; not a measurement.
{"material": "amorphous SiO₂/largely crystalline HfO₂ with an oxide layer of 50% Dy and 50% Gd", "family": "dipole layers between amorphous silica and largely crystalline hafnia", "design": {"dopant": "Dy", "codopant": "Gd", "share": 50}, "added_cations_1e14_per_cm2": {"Dy": 3.63, "Gd": 3.63}, "method": "Learned potentials made this structure. NEP89 quenched the two films, and PET-MAD relaxed them, and then, with every mass set to 25 u, melted the middle of the stack at 5000 K, held it at 3200 K for 4.5 ps, cooled it to 1400 K in 9 ps and then to 100 K, and relaxed it. r²SCAN in VASP at 420 eV (PAW, Γ point, dipole correction) then relaxed it for up to 12 steps, towards 0.12 eV/Å. Atoms tagged 0 stayed where the potentials put them, and those tagged 2 moved as one body. A threshold shift is the vacuum step of a blank, which is the same stack with a layer of HfO₂, less this stack's. The learned potential is poor for open 4f shells, so it melted Y in place of Dy, and only the DFT relaxation tells the two apart. There Dy is trivalent, with its 4f electrons held in the core, so their levels are left out of the gap. The learned potential is poor for open 4f shells, so it melted Y in place of Gd, and only the DFT relaxation tells the two apart. There Gd is trivalent, with its 4f electrons held in the core, so their levels are left out of the gap. Our DFT code has no PAW file of Eu, Gd or Yb with 4f in the core, so VASP calculated these cells. The undoped ones are our DFT code's.", "check_against_measurements": "This method missed its check: for six elements, differences between mean shifts were 0.32 V off, where 0.25 was allowed and predicting no change gives 0.44. That supports a large change's direction, and not its size. The other quantities are unchecked. Measured with Dy alone, in other stacks: about −0.25 V from a 1 nm cap, of which an unknown share reached the interface (Van Elshocht et al., Journal of Vacuum Science and Technology B 27, 209, 2009). Measured with Gd alone, in other stacks: about −0.35 V from a cap of unknown dose, though +0.11 V without the gate's silicon overlayer (Caraveo-Frescas et al., Applied Physics Letters, 2012).", "limits": "There is no silicon channel, gate metal or fixed charge, and the layer was put at the interface by hand. The potentials have no explicit long-range electrostatics. PET-MAD's energies favour large dipoles more than r²SCAN's do, so it probably exaggerates differences between layers. The slab's free faces can set its gap. The melt's height is fixed by an assumed volume for each oxide, which the added thickness mostly repeats.", "note": "This is one small glass. Its step scatters from glass to glass by 0.6 to 1.2 V, depending on the layer, so only the mean of many is a prediction. A state's shares are of its weight inside VASP's PAW spheres, and another division would give other shares.", "caution": "Some of these results are doubtful; see the notes after them.", "zero_of_the_shifts": "The blank only adds HfO₂ to HfO₂, which should shift nothing, yet its vacuum step lies 0.26 ± 0.05 V from that of the stack with no layer, for an unknown cause. So the zero of these shifts is unsure by about that much, and those from the blank were mostly more negative than the measured ones.", "threshold_shift_of_all_cells_V": {"mean": -0.397, "standard_error": 0.07, "cells": 128, "mean_from_the_stack_with_no_layer": -0.133}, "r2SCAN": {"vacuum_step_hafnia_less_silica_eV": 0.232, "slab_gap_eV": 3.97, "highest_filled_state_shares": {"O": 0.95, "Si": 0.0, "Hf": 0.05, "Dy": 0.0, "Gd": 0.0}, "lowest_empty_state_shares": {"O": 0.48, "Si": 0.41, "Hf": 0.01, "Dy": 0.07, "Gd": 0.03}, "threshold_shift_V": -2.054, "largest_force_left_eV_per_angstrom": 0.237, "dopants": {"Dy": {"effective_coordination_number": 5.38, "oxygen_bond_angstrom": 2.274, "share_of_its_oxygens_on_Si": 0.42, "share_of_its_oxygens_on_Hf": 0.58}, "Gd": {"effective_coordination_number": 5.5, "oxygen_bond_angstrom": 2.327, "share_of_its_oxygens_on_Si": 0.4, "share_of_its_oxygens_on_Hf": 0.65}}, "Si_O_Si_bridges": 42, "oxygens_on_one_Si": 12, "O_O_bonds": 0}, "structure_from_the_learned_potentials": {"cell_angstrom": [10.5, 10.5, 29.0], "elements": "O O Si O O O O O O Si Si Si Si O O Si O Si O O O Si Si O O Si O O Si O O O O Si O Si Si O O Si O O O O O O O O Si O O O Si O O O O Si Si Si Si O Si Si O O O O O Si O O Hf O O Hf O Hf Hf O O O Hf Hf O O Hf O Hf O Hf O O O Hf O Hf O O O O O Hf O O O O O O O O O O O O O O O O Hf O O Hf Hf O O O Hf O O Hf Hf O O O Hf O O Hf Hf O Hf Hf Hf O O Dy O O O Dy O O O Dy Dy Gd Gd O O Gd Gd O O", "tags": "11001001010010001110111011101010100111100110100101100101011000010011101021212121212121112222221211111221222211121111211111121122221122221221212211111111111111111111", "positions_angstrom": [[2.606, 1.57, 12.103], [4.354, 7.993, 9.911], [0.344, 5.976, 6.194], [9.718, 9.804, 5.382], [2.344, 6.001, 13.808], [4.152, 6.838, 7.881], [7.251, 0.693, 5.266], [9.949, 2.014, 12.978], [0.529, 8.757, 7.501], [5.93, 0.042, 11.196], [0.458, 9.596, 8.873], [3.5, 6.407, 6.454], [3.59, 6.631, 10.5], [6.832, 5.11, 6.744], [0.654, 3.058, 7.925], [5.507, 4.121, 6.612], [6.804, 10.264, 9.814], [9.481, 9.578, 11.279], [8.168, 5.498, 9.212], [6.113, 8.684, 7.886], [3.688, 5.232, 9.644], [4.832, 4.082, 9.639], [8.276, 4.156, 15.273], [4.323, 5.068, 5.997], [0.455, 9.274, 12.031], [1.847, 8.73, 11.328], [4.296, 6.119, 11.851], [5.189, 3.599, 8.12], [1.033, 2.062, 9.106], [5.562, 2.706, 5.74], [7.711, 3.092, 14.116], [8.28, 10.356, 7.47], [6.524, 1.182, 12.213], [6.818, 10.139, 8.153], [4.544, 0.043, 5.35], [3.438, 1.663, 10.777], [3.872, 6.034, 13.436], [5.62, 9.222, 12.203], [9.699, 9.045, 9.75], [5.759, 1.071, 5.904], [3.595, 9.379, 7.501], [6.198, 4.489, 10.452], [4.455, 2.968, 10.789], [9.48, 6.137, 7.123], [4.466, 0.424, 10.596], [8.721, 3.647, 7.474], [3.735, 7.748, 5.492], [1.78, 9.435, 9.861], [0.486, 8.895, 5.867], [0.283, 2.582, 10.441], [7.284, 5.48, 15.117], [1.92, 6.02, 6.671], [4.563, 8.34, 8.305], [8.392, 3.361, 11.103], [1.916, 9.595, 5.422], [2.099, 7.157, 10.923], [0.292, 7.362, 5.297], [4.37, 9.015, 13.31], [7.788, 4.858, 10.638], [8.717, 0.44, 5.998], [3.476, 9.358, 5.872], [0.119, 4.393, 5.715], [10.071, 3.192, 6.709], [9.565, 2.201, 11.431], [9.642, 1.796, 5.997], [0.574, 0.648, 8.497], [2.951, 9.125, 12.48], [2.608, 1.962, 9.412], [7.779, 5.76, 11.952], [8.234, 5.179, 7.611], [8.385, 8.98, 12.261], [5.866, 0.78, 7.5], [6.63, 6.016, 22.207], [10.127, 7.457, 16.41], [4.881, 7.13, 21.916], [5.305, 5.185, 16.099], [6.629, 4.643, 23.679], [4.896, 4.431, 19.659], [1.383, 3.353, 23.307], [8.315, 5.834, 18.071], [3.132, 4.644, 23.678], [6.586, 0.396, 20.026], [8.381, 8.603, 23.303], [0.58, 9.241, 16.49], [1.384, 9.858, 21.72], [2.859, 9.059, 18.966], [8.346, 4.468, 19.592], [1.306, 6.228, 18.141], [3.13, 6.016, 22.204], [3.13, 9.893, 23.679], [10.131, 0.77, 22.203], [10.131, 4.646, 23.68], [3.131, 2.203, 23.733], [6.631, 7.452, 23.732], [1.419, 10.343, 19.501], [1.382, 4.607, 21.723], [9.913, 7.077, 18.458], [10.058, 3.465, 19.132], [8.504, 1.118, 18.028], [5.199, 3.255, 16.668], [5.297, 5.623, 18.108], [8.379, 4.608, 21.724], [8.381, 3.352, 23.306], [8.396, 8.061, 19.44], [10.131, 2.204, 23.731], [3.13, 7.452, 23.729], [4.881, 1.881, 21.916], [10.131, 7.455, 23.731], [8.022, 3.325, 16.689], [3.426, 5.628, 16.26], [7.274, 9.037, 14.711], [8.379, 9.857, 21.719], [0.073, 9.039, 18.475], [10.083, 0.511, 20.14], [5.163, 8.126, 19.321], [3.152, 0.764, 20.119], [8.38, 7.132, 21.915], [3.199, 5.776, 19.999], [10.128, 5.815, 20.083], [6.711, 1.935, 17.502], [7.111, 9.286, 17.771], [6.693, 5.808, 20.144], [5.95, 9.534, 16.103], [6.631, 0.767, 22.206], [1.291, 0.753, 17.696], [1.468, 3.789, 17.406], [10.13, 9.896, 23.672], [1.382, 8.603, 23.303], [4.881, 9.854, 21.722], [1.382, 1.884, 21.916], [8.364, 10.11, 19.418], [1.478, 4.553, 19.322], [4.882, 4.605, 21.721], [6.632, 2.202, 23.732], [6.632, 9.894, 23.678], [4.882, 8.6, 23.305], [3.292, 3.359, 19.162], [8.381, 1.883, 21.915], [3.131, 0.767, 22.207], [6.712, 7.282, 18.445], [1.381, 7.132, 21.914], [4.7, 10.048, 19.522], [10.13, 6.018, 22.207], [4.882, 3.352, 23.305], [2.201, 8.274, 16.239], [10.226, 10.474, 15.067], [1.314, 1.047, 13.746], [4.461, 9.935, 14.601], [4.869, 4.823, 13.957], [6.654, 3.28, 19.218], [8.188, 0.527, 14.09], [9.152, 0.667, 11.044], [9.886, 4.373, 15.373], [4.724, 7.464, 13.829], [6.185, 3.379, 12.673], [3.418, 7.197, 17.984], [1.256, 5.741, 15.782], [3.132, 2.231, 17.132], [5.605, 7.511, 16.593], [6.855, 0.881, 15.753], [10.231, 2.477, 17.138], [7.183, 7.417, 13.327], [1.977, 2.068, 15.364], [4.952, 0.557, 17.69]]}, "structure_after_r2SCAN": {"cell_angstrom": [10.5, 10.5, 29.0], "elements": "O O Si O O O O O O Si Si Si Si O O Si O Si O O O Si Si O O Si O O Si O O O O Si O Si Si O O Si O O O O O O O O Si O O O Si O O O O Si Si Si Si O Si Si O O O O O Si O O Hf O O Hf O Hf Hf O O O Hf Hf O O Hf O Hf O Hf O O O Hf O Hf O O O O O Hf O O O O O O O O O O O O O O O O Hf O O Hf Hf O O O Hf O O Hf Hf O O O Hf O O Hf Hf O Hf Hf Hf O O Dy O O O Dy O O O Dy Dy Gd Gd O O Gd Gd O O", "tags": "11001001010010001110111011101010100111100110100101100101011000010011101021212121212121112222221211111221222211121111211111121122221122221221212211111111111111111111", "positions_angstrom": [[2.588, 1.501, 12.004], [4.334, 7.988, 9.896], [0.344, 5.976, 6.194], [9.718, 9.804, 5.382], [2.261, 6.138, 13.625], [4.152, 6.838, 7.881], [7.251, 0.693, 5.266], [9.936, 2.407, 12.933], [0.529, 8.757, 7.501], [5.955, 0.146, 11.15], [0.458, 9.596, 8.873], [3.5, 6.407, 6.454], [3.547, 6.621, 10.449], [6.832, 5.11, 6.744], [0.654, 3.058, 7.925], [5.507, 4.121, 6.612], [6.859, 10.323, 9.793], [9.456, 9.497, 11.296], [8.158, 5.544, 9.198], [6.113, 8.684, 7.886], [3.617, 5.227, 9.578], [4.778, 4.1, 9.611], [8.205, 4.348, 15.141], [4.323, 5.068, 5.997], [0.423, 9.159, 12.001], [1.819, 8.687, 11.297], [4.271, 6.09, 11.781], [5.189, 3.599, 8.12], [1.055, 2.048, 9.08], [5.562, 2.706, 5.74], [7.635, 3.266, 14.015], [8.28, 10.356, 7.47], [6.498, 1.327, 12.143], [6.818, 10.139, 8.153], [4.544, 0.043, 5.35], [3.451, 1.674, 10.711], [3.812, 6.13, 13.364], [5.62, 9.322, 12.108], [9.656, 9.158, 9.707], [5.759, 1.071, 5.904], [3.595, 9.379, 7.501], [6.16, 4.511, 10.351], [4.39, 3.034, 10.794], [9.48, 6.137, 7.123], [4.518, 0.494, 10.462], [8.721, 3.647, 7.474], [3.735, 7.748, 5.492], [1.769, 9.422, 9.843], [0.486, 8.895, 5.867], [0.274, 2.474, 10.412], [7.246, 5.676, 14.951], [1.92, 6.02, 6.671], [4.563, 8.34, 8.305], [8.379, 3.337, 10.905], [1.916, 9.595, 5.422], [2.045, 7.122, 10.834], [0.292, 7.362, 5.297], [4.368, 9.102, 13.186], [7.747, 4.845, 10.594], [8.717, 0.44, 5.998], [3.476, 9.358, 5.872], [0.119, 4.393, 5.715], [10.071, 3.192, 6.709], [9.53, 2.253, 11.402], [9.642, 1.796, 5.997], [0.574, 0.648, 8.497], [2.97, 9.094, 12.358], [2.636, 1.994, 9.336], [7.617, 5.606, 11.992], [8.234, 5.179, 7.611], [8.355, 8.64, 12.018], [5.866, 0.78, 7.5], [6.577, 6.425, 21.917], [10.157, 7.786, 16.152], [4.828, 7.538, 21.626], [5.285, 5.501, 15.97], [6.576, 5.052, 23.389], [4.852, 4.792, 19.411], [1.33, 3.761, 23.017], [8.277, 6.186, 17.802], [3.079, 5.052, 23.388], [6.531, 0.808, 19.712], [8.329, 9.011, 23.013], [0.583, 9.592, 16.286], [1.331, 10.266, 21.43], [2.804, 9.367, 18.877], [8.287, 4.843, 19.343], [1.269, 6.579, 17.905], [3.077, 6.425, 21.914], [3.078, 10.302, 23.389], [10.078, 1.178, 21.913], [10.078, 5.054, 23.39], [3.079, 2.611, 23.443], [6.579, 7.861, 23.442], [1.369, 10.672, 19.275], [1.33, 5.016, 21.433], [9.878, 7.422, 18.175], [9.989, 3.84, 18.946], [8.461, 1.428, 17.827], [5.169, 3.6, 16.646], [5.213, 6.04, 17.912], [8.327, 5.016, 21.434], [8.329, 3.761, 23.016], [8.379, 8.404, 19.175], [10.078, 2.613, 23.441], [3.078, 7.86, 23.439], [4.828, 2.29, 21.626], [10.078, 7.864, 23.441], [7.934, 3.608, 16.588], [3.422, 6.002, 16.027], [7.313, 9.417, 14.488], [8.327, 10.266, 21.429], [0.055, 9.357, 18.249], [10.043, 0.876, 19.865], [5.129, 8.51, 18.983], [3.084, 1.16, 19.818], [8.328, 7.54, 21.625], [3.14, 6.174, 19.749], [10.084, 6.207, 19.813], [6.631, 2.203, 17.427], [7.104, 9.636, 17.552], [6.655, 6.205, 19.87], [5.987, 9.846, 15.89], [6.578, 1.175, 21.916], [1.264, 1.039, 17.429], [1.405, 4.137, 17.253], [10.078, 10.304, 23.382], [1.33, 9.011, 23.013], [4.828, 10.263, 21.432], [1.33, 2.292, 21.626], [8.324, 10.438, 19.199], [1.424, 4.948, 19.135], [4.829, 5.014, 21.431], [6.579, 2.611, 23.442], [6.579, 10.302, 23.388], [4.829, 9.009, 23.015], [3.222, 3.763, 19.0], [8.328, 2.292, 21.625], [3.078, 1.175, 21.917], [6.703, 7.63, 18.196], [1.328, 7.541, 21.624], [4.625, 10.388, 19.295], [10.077, 6.426, 21.917], [4.829, 3.76, 23.015], [2.268, 8.778, 16.099], [10.225, 10.883, 14.922], [1.277, 1.495, 13.688], [4.47, 10.07, 14.438], [4.791, 4.919, 13.918], [6.606, 3.66, 19.051], [8.161, 0.928, 13.992], [9.134, 0.627, 11.395], [9.813, 4.538, 15.211], [4.692, 7.547, 13.704], [6.085, 3.622, 12.605], [3.34, 7.554, 17.787], [1.195, 5.864, 15.602], [3.101, 2.556, 17.014], [5.804, 7.754, 16.261], [6.785, 1.213, 15.627], [10.164, 2.761, 16.98], [7.167, 7.488, 13.408], [2.026, 2.657, 15.148], [4.891, 0.862, 17.481]]}, "notes_on_the_results": {"known_limit": "Where our DFT code holds a lanthanide's 4f shell in the core, it uses pslibrary's PAW files with an added f projector. That projector was set by agreement with VASP, so a repeat in VASP isn't wholly independent. "}, "run_times": ["melt and quench of 2 cells with the learned potential PET-MAD, 64 runs (164 atoms): 2,118 to 5,476 s each on 4 vCPUs (AMD EPYC, Intel Xeon).", "r²SCAN relaxation in VASP, 128 runs (164 atoms): 1,031 to 5,583 s each on 16 vCPUs (AMD EPYC, Intel Xeon).", "HSE06 single point in VASP, 4 runs (164 atoms): 1,487 to 2,239 s each on 16 vCPUs (AMD EPYC)."]}